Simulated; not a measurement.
{"formula": "CsSbSe2", "space_group": "P2_1/c", "property": "Mössbauer parameters", "of": {"nucleus": "121Sb"}, "method": {"name": "r²SCAN+rVV10", "program": "dft", "known_error": "In our tests its isomer shifts missed 16 measured ones by 0.5 mm/s on average, and its quadrupole couplings missed 83 measured ones of various elements, three of them Sb's, by 10% in the median."}, "notes": ["The parameters are for atoms at rest. Velocities are for the γ ray of 37.13 keV. The coupling is eQVzz, for the ground level's tabulated quadrupole moment Q of −543 mb (Stone, IAEA, INDC(NDS)-0833, 2021).", "The isomer shift is against InSb, from the density at the nucleus by a straight line that is fitted to the measured shifts of 16 sites. In our tests that line put InSb itself at +0.47 mm/s, and not at zero. How well it ranks similar crystals hasn't been tested.", "Spin–orbit coupling is left out, which can move the gradients at and beside Sb. In our tests it moved some heavy elements' by next to nothing, and Bi's in Bi₂Se₃ by over half.", "The remaining notes are on the crystal's structure and ground state.", "A measured crystal that otherwise matches it is reported with a distortion to a lower symmetry, which the calculated one lacks.", "The gap in r²SCAN+rVV10 is typically 20 to 30% too narrow, by our tests."], "structure": {"cell": {"a": 7.571, "b": 10.191, "c": 7.477, "beta": 102.74}, "sites": [["Cs", "4e", 0.1655, 0.0614, 0.2881], ["Sb", "4e", 0.4096, 0.6692, 0.369], ["Se", "4e", 0.1724, 0.7476, 0.5453], ["Se", "4e", 0.3233, 0.07, 0.7964]], "relaxed_in": "r²SCAN+rVV10", "starting_structure": "a calculated one from the Materials Project"}, "values": {"sites": {"Sb": {"isomer_shift_mm_per_s": -4.3, "quadrupole_coupling_mm_per_s": 9.98, "Vzz_1e21_V_per_m2": -22.8, "asymmetry": 0.73, "Vzz_axis": "at 47° to its shortest bond (to Se)"}}}, "ground_state": {"method": "r²SCAN+rVV10", "program": "dft", "energy_above_hull_meV_per_atom": 0, "magnetic_order": "none"}, "notes_on_the_results": {"notes": ["By Löwdin's projections, Sb's valence shell holds 1.78 s and 2.58 p electrons, of which the p orbital along the axis of Vzz holds 0.99 electrons, and the two across it 0.79 each on average. These counts move charge from anions to cations, so they compare only between sites with like neighbours, and to about 0.03 electron. In our tests an imbalance of under 0.2 electron followed the gradient poorly. In a few test crystals an s electron was worth about −19 mm/s of shift, and a p electron +1."]}, "run_times": {"this_property": ["r²SCAN+rVV10 single point with electric field gradients (16 atoms, 72 k-points): 14 s on 16 vCPUs (AMD EPYC).", "r²SCAN+rVV10 single point (16 atoms, 72 k-points): 19 s on 16 vCPUs (AMD EPYC).", "Together these used 8.8 vCPU-minutes."]}}